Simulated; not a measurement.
{"formula": "InPO4", "space_group": "I-4", "property": "spin–orbit splittings at the band edges", "method": {"name": "r²SCAN with spin–orbit coupling", "program": "dft", "known_error": "In our tests on 11 semiconductors with no atom heavier than tellurium, r²SCAN's split-off energies were typically 5% under the measured ones (in Carrier and Wei, arXiv:cond-mat/0403409), while its gaps are usually too narrow, and its spin splittings have had only one test against measurement (Sakano et al., arXiv:1205.3005)."}, "notes": ["The bands, and so the gap, were made self-consistent with spin–orbit coupling, with no atom moved.", "Coordinates of k are in the reciprocal axes of the conventional cell.", "The remaining notes are on the crystal's structure and ground state.", "The gap in r²SCAN is typically 20 to 30% too narrow, by our tests."], "values": {"r²SCAN_gap_without_the_coupling_eV": 4.09, "r²SCAN_gap_with_the_coupling_eV": 4.09, "valence_top_at": "near k = (0.4, 0.52, 0)", "conduction_bottom_at": "Γ", "valence_spin_splitting_meV": 3, "valence_spin_splitting_coefficient_α_eV_Å": "under 0.05", "conduction_spin_splitting_meV": 0, "conduction_spin_splitting_coefficient_α_eV_Å": "under 0.05"}, "measured": ["Measured on InPO4 (orthorhombic, Cmcm): band gap 4.5 eV.", "Measured on InPO4 (Cmcm): band gap 3.8 eV."], "structure": {"cell": {"a": 5.217, "c": 7.632}, "sites": [["In", "2a", 0, 0, 0], ["P", "2c", 0, 0.5, 0.25], ["O", "8g", 0.1431, 0.301, 0.138]], "relaxed_in": "r²SCAN", "starting_structure": "a calculated one from the Open Quantum Materials Database"}, "ground_state": {"method": "r²SCAN", "program": "dft", "energy_above_hull_meV_per_atom": 122, "magnetic_order": "none"}, "notes_on_the_results": {"notes": ["Without the coupling, neither edge is a threefold level that lies clear of the other bands, so no split-off energy is given.", "Spins at the valence edge: the band's two branches lie 3.4 meV apart. The edge lies 0.128 Å⁻¹ from the zone-boundary point k = (0.5, 0.5, 0), where time reversal makes them meet, and 2.1 meV higher than the band there. Near that point they have no splitting that is linear in k, or one with a coefficient under 0.05 eV Å. The fit gives about 0.026, which is too small to be resolved here.", "Spins at the conduction edge: the band's two branches lie within 1 meV of each other. Near Γ they have no splitting that is linear in k, or one with a coefficient under 0.05 eV Å.", "The remaining notes are on the crystal's structure and ground state.", "The crystal lies 122 meV per atom above another structure of this formula, a measured one (COD 2310636) in space group Cmcm."]}, "run_times": {"this_property": ["r²SCAN+SOC single point with band energies (6 atoms, 108 k-points, with a search for the band edges over many further k-points): 12 s on 16 vCPUs (Intel Xeon)."]}}